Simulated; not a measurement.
{"formula": "CaSn3(P2O7)2", "space_group": "P2_1/c", "property": "electric field gradients and quadrupole couplings", "method": {"name": "r²SCAN", "program": "dft", "known_error": "In our tests on 74 crystals, 83 quadrupole couplings of various elements lay typically 10% from the measured ones, and within 25% four times in five, though small ones can be far off."}, "notes": ["The gradients are for atoms at rest. Vzz is the tensor's principal value of largest size. A coupling is the size of eQVzz/h, for the isotope's tabulated quadrupole moment Q (Stone, IAEA, INDC(NDS)-0833, 2021). A site's number counts its element's sites in the structure's order.", "Spin–orbit coupling is left out, which can move the gradients at and beside Sn. In our tests it moved some heavy elements' by next to nothing, and Bi's in Bi₂Se₃ by over half.", "The remaining notes are on the crystal's structure and ground state.", "The gap in r²SCAN is typically 20 to 30% too narrow, by our tests."], "caution": "Some of these results are doubtful; see the notes after them.", "values": {"sites": {"Ca": {"Vzz_1e21_V_per_m2": -4.55, "asymmetry": 0.57, "isotope": "43Ca", "quadrupole_coupling_size_MHz": 4.49, "highest_NQR_line_MHz": 0.93}, "Sn1": {"Vzz_1e21_V_per_m2": -7.56, "asymmetry": 0.83}, "Sn2": {"Vzz_1e21_V_per_m2": -26.1, "asymmetry": 0.55}, "P1": {"Vzz_1e21_V_per_m2": 4.78, "asymmetry": 0.47}, "P2": {"Vzz_1e21_V_per_m2": 6.71, "asymmetry": 0.45}, "O1": {"Vzz_1e21_V_per_m2": 10.7, "asymmetry": 0.3, "Vzz_axis": "at 13° to its shortest bond (to P)", "isotope": "17O", "quadrupole_coupling_size_MHz": 6.64, "highest_NQR_line_MHz": 1.96}, "O2": {"Vzz_1e21_V_per_m2": 9.35, "asymmetry": 0.63, "Vzz_axis": "towards a neighbouring P", "isotope": "17O", "quadrupole_coupling_size_MHz": 5.79, "highest_NQR_line_MHz": 1.63}, "O3": {"Vzz_1e21_V_per_m2": 12.8, "asymmetry": 0.54, "Vzz_axis": "at 24° to its shortest bond (to P)", "isotope": "17O", "quadrupole_coupling_size_MHz": 7.94, "highest_NQR_line_MHz": 2.27}, "O4": {"Vzz_1e21_V_per_m2": 8.33, "asymmetry": 0.21, "Vzz_axis": "towards a neighbouring P", "isotope": "17O", "quadrupole_coupling_size_MHz": 5.15, "highest_NQR_line_MHz": 1.53}, "O5": {"Vzz_1e21_V_per_m2": 8.02, "asymmetry": 0.65, "Vzz_axis": "towards a neighbouring P", "isotope": "17O", "quadrupole_coupling_size_MHz": 4.96, "highest_NQR_line_MHz": 1.39}, "O6": {"Vzz_1e21_V_per_m2": 9.68, "asymmetry": 0.46, "Vzz_axis": "at 15° to its shortest bond (to P)", "isotope": "17O", "quadrupole_coupling_size_MHz": 5.99, "highest_NQR_line_MHz": 1.73}, "O7": {"Vzz_1e21_V_per_m2": 8.64, "asymmetry": 0.18, "Vzz_axis": "towards a neighbouring P", "isotope": "17O", "quadrupole_coupling_size_MHz": 5.35, "highest_NQR_line_MHz": 1.59}}}, "structure": {"cell": {"a": 8.812, "b": 7.163, "c": 10.234, "beta": 104.92}, "sites": [["Ca", "2a", 0, 0, 0], ["Sn", "2b", 0.5, 0, 0], ["Sn", "4e", 0.2908, 0.1288, 0.4653], ["P", "4e", 0.067, 0.0598, 0.6841], ["P", "4e", 0.307, 0.7214, 0.1795], ["O", "4e", 0.1106, 0.5505, 0.8677], ["O", "4e", 0.1349, 0.2024, 0.6014], ["O", "4e", 0.1285, 0.6423, 0.1559], ["O", "4e", 0.1178, 0.0936, 0.8345], ["O", "4e", 0.2781, 0.5912, 0.6074], ["O", "4e", 0.3877, 0.5808, 0.106], ["O", "4e", 0.3868, 0.7271, 0.328]], "relaxed_in": "r²SCAN", "starting_structure": "a calculated one from the Materials Project"}, "ground_state": {"method": "r²SCAN", "program": "dft", "energy_above_hull_meV_per_atom": 67, "magnetic_order": "none"}, "notes_on_the_results": {"notes": ["By Löwdin's projections, O1's p orbital along the axis of Vzz holds 1.51 electrons, and the two across it 1.80 each on average; O3's p orbital along the axis of Vzz holds 1.49 electrons, and the two across it 1.80 each on average; O6's p orbital along the axis of Vzz holds 1.52 electrons, and the two across it 1.79 each on average. These counts move charge from anions to cations, so they compare only between sites with like neighbours, and to about 0.03 electron. In our tests such counts followed large changes of a gradient, but not always those of about 10%.", "Where the asymmetry is near 1, Vzz's sign and axis say little.", "The remaining notes are on the crystal's structure and ground state.", "The crystal's relaxation moved far from the starting structure."]}, "run_times": {"this_property": ["r²SCAN single point with electric field gradients (44 atoms, 60 k-points): 37 s on 16 vCPUs (Intel Xeon).", "r²SCAN single point (44 atoms, 60 k-points): 29 s on 16 vCPUs (Intel Xeon).", "Together these used 18 vCPU-minutes."]}}